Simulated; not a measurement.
{"formula": "Ba2CaF6", "space_group": "Immm", "property": "lattice thermal conductivity", "of": {"temperature_K": 600}, "method": {"name": "the phonons' Boltzmann equation with three-phonon, four-phonon and isotope scattering, and wave-like tunnelling between branches, on forces from r²SCAN", "program": "The DFT code, phono3py 4.13 and FourPhonon 1.3, with our own scripts for the force constants", "known_error": "In our tests near 300 K, some in PBEsol, crystals that were too anharmonic for this method or had imaginary modes came out at 0.3 to 4 times the measured value."}, "notes": ["Ba and Ca are ordered here on sites with like surroundings, over which a real sample may mix them at random. The conductivity is the ordered model's. Scattering by disorder is left out, so the disordered alloy's may be several times lower, above all where it mixes unlike masses.", "An element's sites are numbered in the order in which the structure lists them.", "Wavevectors q are in the reciprocal axes of the conventional cell.", "The remaining notes are on the crystal's structure and ground state.", "The gap of a halide in r²SCAN is typically 25 to 35% too narrow, by our tests."], "caution": "Some of these results are doubtful; see the notes after them.", "values": {"conductivity_W_per_m_K": null}, "structure": {"cell": {"a": 4.219, "b": 5.993, "c": 12.493}, "sites": [["Ba", "4i", 0, 0, 0.3368], ["Ca", "2a", 0, 0, 0], ["F", "4h", 0, 0.278, 0.5], ["F", "8l", 0, 0.2347, 0.1536]], "relaxed_in": "r²SCAN", "starting_structure": "a calculated one from the Alexandria database"}, "ground_state": {"method": "r²SCAN", "program": "dft", "energy_above_hull_meV_per_atom": 43, "magnetic_order": "none"}, "notes_on_the_results": {"notes": ["The conductivity isn't settled, since in displacements as large as thermal motion's at 600 K the cubic forces are 31.3% of the harmonic ones, and we trust force constants of the lattice at rest only up to 30%. The fitted force constants give no imaginary phonon.", "Its phonons' widths are on average 24.1% of their frequencies, counting none as over 100%, where we trust this perturbation theory only up to 8%. Without four-phonon scattering, whose calculated rates are unsure once they are so high, the mean width would be 14.2%. The solution itself came to 1.01 W/(m K), as a mean over directions. That and the figures below may be far off, and count as no values. In our tests, crystals that were too anharmonic mostly came out at 0.4 to 0.9 times their measured conductivities, but CuI at 4 times. The force constants were fitted to the forces in 132 randomly displaced supercells, with Born charges found by perturbation theory with r²SCAN.", "By direction, the solution came to 0.95 W/(m K) along a, 1.05 along b and 1.03 along c.", "The heat capacity is 2.31 MJ/(m³ K). In displacements as large as classical thermal motion's, the cubic forces are 31% of the harmonic ones. The strongest bonds set that figure, which says little of a loosely held atom. Over all the modes, most of which carry little heat, the phonons' widths are on average 24.1% of their frequencies, and would be 14.2% without four-phonon scattering. Four-phonon collisions make 25% of the scattering of those that carry the heat.", "Half of the heat is carried by phonons below 46 cm⁻¹, and nine tenths below 180, in a spectrum that reaches 394. Half is carried by free paths of over 7.0 nm, in modes that hold 0.52% of the heat capacity. Half is carried by phonons that are faster than 2.4 km/s, and half by those that live longer than 2.9 ps. These medians follow whichever modes still carry the heat, so more scattering can raise them.", "By frequency, in steps of 25 cm⁻¹ from zero, the shares of the heat are 18, 36, 20, 10, 4, 2, 1, 2, 2 and 2%, with 4% above 250. By branch, counted from the lowest at each wavevector, the first 6 carry 10, 41, 25, 6, 3 and 2%, and the other 21 together 14%.", "These are the 8 modes with the largest shares of the heat on this mesh of 1,170 wavevectors, each with its number of equivalent wavevectors, its frequency, speed and lifetime, and their joint share: branch 3 at q = (0, 1/9, 0), ×2, 31 cm⁻¹, 5.0 km/s, 14 ps, 5.1%; branch 2 at q = (0, 1/9, 1/5), ×4, 21 cm⁻¹, 2.6 km/s, 25 ps, 3.8%; branch 2 at q = (1/13, 0, 0), ×2, 15 cm⁻¹, 2.5 km/s, 38 ps, 3.5%; branch 2 at q = (0, 0, 1/5), ×2, 13 cm⁻¹, 2.5 km/s, 49 ps, 3.5%; branch 3 at q = (0, 0, 1/5), ×2, 26 cm⁻¹, 4.7 km/s, 12 ps, 3.1%; branch 3 at q = (0, 1/9, 1/5), ×4, 39 cm⁻¹, 4.7 km/s, 5.2 ps, 2.7%; branch 2 at q = (1/13, 1/9, 1/5), ×8, 26 cm⁻¹, 2.5 km/s, 8.1 ps, 2.1%; branch 3 at q = (0, 2/9, 1/5), ×4, 65 cm⁻¹, 4.4 km/s, 4.3 ps, 1.5%. The modes nearest Γ also stand for the longer waves that the mesh misses, so their shares, and those of the lowest frequencies, depend on the mesh. The four-phonon rates are sampled at random, so the lifetime and share of a mode that is scattered mostly that way can be far off.", "It would be 26% higher without four-phonon scattering, the same with one isotope of each element, and the same by relaxation times. Tunnelling between modes gives 40% of it, or 0.40 W/(m K), which is left out of the shares of the heat above. Our own correction for the longest sound waves, which phono3py's mesh samples poorly, gives 8% of the conductivity. In grains of 100 nm, whose walls scatter every phonon, it is 0.91 W/(m K), or 90% as much. That includes 0.40 W/(m K) of tunnelling, which was calculated again with the walls' scattering added to the modes' widths. Of the heat in those grains, tunnelling aside, half is carried below 54 cm⁻¹ and nine tenths below 201, and the lowest three branches carry 71%. With tunnelling, the conductivity within such a grain is 0.88 W/(m K) along a, 0.93 along b and 0.91 along c. Tunnelling isn't calculated again for the mean values without four-phonon scattering and with one isotope of each element, but is held at 0.40 W/(m K).", "By the fitted force constants, the lowest optical mode at Γ is 84 cm⁻¹, moving the atoms mostly along a, with 93% of its kinetic energy on Ba; and the lowest mode of the waves that double the cell, at q = (0, 1/2, 1/2), is 45 cm⁻¹, moving the atoms mostly along a, with 71% of its kinetic energy on Ba and 29% on F (18% on F2 and 11% on F1). A mode can be low because its atoms are heavy, so these shares needn't show which atom is held most loosely.", "At 600 K its phonons are strongly damped. Heat then also shifts their frequencies, which is left out, and can change the value by a third or more.", "A separate calculation of its harmonic spectrum, by frozen waves, found no imaginary mode at its own wavevectors."]}, "run_times": {"this_property": ["Drawing of randomly displaced supercells: 1 s on 4 vCPUs (AMD EPYC).", "r²SCAN single point, 126 runs: from 6 s (36 atoms, 4 k-points) to 21 s (45 atoms, 6 k-points) on 4 vCPUs (AMD EPYC), summing to 24 min.", "r²SCAN single point, 10 runs (45 atoms): from 7 s to 10 s (both of those: 2×2×2 k-mesh) on 16 vCPUs (AMD EPYC), summing to 84 s.", "r²SCAN DFPT permittivity and Born charges with their ground state (9 atoms, 64 k-points, further k-points of its own for the field's response): 10 s on 16 vCPUs (AMD EPYC).", "phono3py and FourPhonon, phonon Boltzmann transport with three-phonon scattering and randomly sampled four-phonon processes, after a fit of force constants to given forces (9 atoms, 1,170 three-phonon q-points): 4.1 min on 16 vCPUs (AMD EPYC).", "Together these used 3.1 vCPU-hours."]}}